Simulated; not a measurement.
{"formula": "Ca8Bi5Sb", "space_group": "I-4", "property": "relaxed structure and formation energy", "method": {"name": "r²SCAN+rVV10", "program": "our DFT code"}, "notes": ["A learned potential took the relaxation's first steps, and DFT finished it. No distortion of lower symmetry was looked for, except any that an order of spins or orbitals brings, so the crystal may be unstable against one.", "The hull is built from a list of measured and predicted phases of these elements, in the same method. Most of those were relaxed by a learned potential and then loosely by DFT, which in a few left the potential's cell as it was.", "Without spin–orbit coupling, which lowers free atoms of Tl, Pb, Bi and Po, the cohesive energy is too high.", "The states at the Fermi level are averaged over about 0.1 eV.", "A label such as Ca1 counts that element's sites, in the structure's order.", "The formation energy is relative to fcc Ca, rhombohedral Bi and rhombohedral Sb.", "Our list of phases has no other structure of this formula, so none was compared."], "caution": "Some of these results are doubtful; see the notes after them.", "values": {"formation_energy_eV_per_atom": -1.059, "energy_above_hull_meV_per_atom": 5, "cohesive_energy_eV_per_atom": 3.43, "band_gap_eV": 0.0, "states_at_fermi_level_per_eV_per_atom": 0.68, "unenhanced_sommerfeld_coefficient_mJ_per_K2_per_mol_of_atoms": 1.61, "density_g_per_cm3": 5.64, "volume_Å3_per_atom": 31.26, "magnetic_order": "none", "formation_energy_with_spin_orbit_eV_per_atom": -1.071, "band_gap_with_spin_orbit_eV": 0.0, "states_at_fermi_level_with_spin_orbit_per_eV_per_atom": 0.41, "dimensions_of_bonding": 3, "is_polar": false, "nearest_neighbours_Å": {"Ca–Sb": 3.18, "Ca–Bi": 3.22}, "neighbours": {"Ca1": "1 Sb at 3.18 Å, 5 Bi at 3.22 to 3.44 Å and 3 Ca (1 at 3.62, 1 at 3.67 and 1 at 3.71 Å)", "Ca2": "5 Bi at 3.22 to 3.42 Å, 1 Sb at 3.37 Å and 3 Ca (1 at 3.61, 1 at 3.62 and 1 at 3.67 Å)", "Bi1": "8 Ca (4 at 3.23 and 4 at 3.44 Å)", "Bi2": "8 Ca at 3.22 to 3.43 Å", "Sb": "8 Ca (4 at 3.18 and 4 at 3.37 Å)"}, "lowest_mixture_of_other_formulas": [{"formula": "Ca5Bi4", "space_group": "Cmce", "share_of_atoms": 0.614, "formation_energy_eV_per_atom": -1.022, "structure_is_from": "our own calculations"}, {"formula": "Ca3Bi2", "space_group": "Pnma", "share_of_atoms": 0.211, "formation_energy_eV_per_atom": -1.056, "structure_is_from": "our own calculations"}, {"formula": "Ca16Sb11", "space_group": "P-42_1m", "share_of_atoms": 0.175, "formation_energy_eV_per_atom": -1.224, "structure_is_from": "Alexandria"}], "energy_above_that_mixture_meV_per_atom": 5}, "structure": {"cell": {"a": 9.559, "c": 9.58}, "sites": [["Ca", "8g", 0.0733, 0.18, 0.302], ["Ca", "8g", 0.074, 0.3265, 0.9534], ["Bi", "2a", 0, 0, 0], ["Bi", "8g", 0.1238, 0.2509, 0.6277], ["Sb", "2c", 0, 0.5, 0.25]], "relaxed_in": "r²SCAN+rVV10", "before_relaxation": {"source": "a calculated one from the Alexandria database", "space_group": "I-4", "cell": {"a": 9.658, "c": 9.689}, "sites": [["Ca", "8g", 0.0728, 0.1808, 0.3023], ["Ca", "8g", 0.0738, 0.3265, 0.9539], ["Bi", "2a", 0, 0, 0], ["Bi", "8g", 0.1234, 0.251, 0.628], ["Sb", "2c", 0, 0.5, 0.25]]}}, "notes_on_the_results": {"notes": ["The values with spin–orbit coupling rest on a further run, with no atom moved. All the others leave it out. In our tests on six compounds, our DFT code and VASP differed by 0.01 eV per atom on average in the coupling's effect on the formation energy. The coupling's change in the states at the Fermi level is only rough, above all near a band's edge, since its tetrahedra aren't corrected for the bands' curvature.", "The relaxed crystal is itself among the listed phases, one from Alexandria.", "No lower state came from starting with parallel or opposed spins.", "Its Fermi level lies about 0.7 eV below a gap of about 1.3 eV, with 2 holes between them for every 14 atoms.", "Spin–orbit coupling's change in the states at the Fermi level is so large that it may come from a sharp peak in the density of states, and is then unreliable."], "on_the_method": {"known_error": "On compounds with a large volume per atom in our tests, it missed measured formation enthalpies by 0.06 eV per atom and volumes by 1.7% on average. Its competing phases and elements may have used any of our builds. Put on one zero, their energies agreed within 0.13 meV per atom in nine of ten, but about one magnetic run in fifty ended in another state."}}, "run_times": {"relaxation_and_ground_state": ["The learned potential PET-MAD, first guess at the structure, which DFT may not use (14 atoms): 14 s on 4 vCPUs (AMD EPYC).", "Our DFT code, r²SCAN+rVV10 single point, 2 runs (14 atoms): 20 s (72 k-points, light settings) and 26 s (3×3×3 k-mesh, spin-polarised) on 4 vCPUs (AMD EPYC).", "Our DFT code, r²SCAN+rVV10 single point, 8 runs: from 12 s to 26 s (both of those: 14 atoms, 72 k-points, spin-polarised, light settings) on 16 vCPUs (AMD EPYC), summing to 2.4 min.", "Our DFT code, r²SCAN+rVV10 relaxation (14 atoms, 96 k-points, 4 steps): 8 s on 16 vCPUs (AMD EPYC).", "Our DFT code, r²SCAN+rVV10 single point with band energies (14 atoms, 96 k-points, bands at 89 k-points): 35 s on 16 vCPUs (AMD EPYC).", "Our DFT code, r²SCAN+rVV10 single point with density of states (14 atoms, 45 k-points, 360-point k-mesh for the density of states): 20 s on 16 vCPUs (AMD EPYC).", "Our DFT code, r²SCAN+rVV10+SOC single point with density of states (14 atoms, 45 k-points, 360-point k-mesh for the density of states): 59 s on 16 vCPUs (AMD EPYC).", "Together these used 75 vCPU-minutes."]}}